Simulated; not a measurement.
{"formula": "GeSbF5", "space_group": "P1", "property": "band gap under pressure", "method": {"name": "r²SCAN+rVV10, from cells of slightly less and more volume with the shape and atoms relaxed, at 0 K", "program": "dft", "known_error": "In our tests of r²SCAN on nine mostly stiff crystals without moments, the gap's dE/d ln V was on average 1.0 eV from the measured one and its dE/dP 7 meV per GPa, though a soft crystal's error per GPa can be many times that."}, "notes": ["Its molecules, chains or layers are only weakly bound to one another, so the modulus, and any slope per GPa, is rough.", "The slopes leave out spin–orbit coupling, which can change them.", "The remaining notes are on the crystal's structure and ground state.", "The gap of a halide in r²SCAN+rVV10 is typically 25 to 35% too narrow, by our tests.", "With spin–orbit coupling a gap in r²SCAN+rVV10 is usually too narrow, so it needn't be nearer the real one than the gap without."], "caution": "Some of these results are doubtful; see the notes after them.", "structure": {"cell": {"a": 6.023, "b": 7.17, "c": 6.193, "alpha": 108.65, "beta": 95.47, "gamma": 114.74}, "sites": [["Ge", "1a", 0, 0, 0], ["Ge", "1a", 0.4404, 0.9417, 0.5485], ["Sb", "1a", 0.1802, 0.4368, 0.7548], ["Sb", "1a", 0.7216, 0.5239, 0.2638], ["F", "1a", 0.0807, 0.7967, 0.8109], ["F", "1a", 0.0995, 0.7778, 0.3207], ["F", "1a", 0.2881, 0.2669, 0.5216], ["F", "1a", 0.3529, 0.2298, 0.067], ["F", "1a", 0.3788, 0.6653, 0.6039], ["F", "1a", 0.5446, 0.8236, 0.2991], ["F", "1a", 0.6603, 0.5635, -0.0304], ["F", "1a", 0.8514, 0.3367, 0.0856], ["F", "1a", 0.875, 0.3357, 0.5156], ["F", "1a", 0.953, 0.0806, 0.7327]], "relaxed_in": "r²SCAN+rVV10", "starting_structure": "a calculated one from the Alexandria database"}, "values": {"gap_slope_with_pressure_meV_per_GPa": 15.6, "gap_slope_with_log_volume_eV": -0.25, "least_direct_gap_slope_with_log_volume_eV": -0.25, "hydrostatic_bulk_modulus_GPa": 16.3}, "ground_state": {"method": "r²SCAN+rVV10", "program": "dft", "energy_above_hull_meV_per_atom": 35, "band_gap_eV": 4.8, "band_gap_with_spin_orbit_eV": 4.67, "magnetic_order": "none"}, "notes_on_the_results": {"notes": ["With 2% less and more volume (steps of 0.02 in ln V), and the shape and atoms relaxed, the pressure changes by +0.35 and −0.30 GPa, which is a bulk modulus of 16.3 GPa. Each 1% of volume changes a by 0.31%, b by 0.28% and c by 0.40%, and the angles too.", "The r²SCAN+rVV10 gap changes by +4 meV when squeezed and by −6 meV when stretched, so dE/d ln V is −0.25 eV and dE/dP is 15.6 meV per GPa.", "The gap stays direct, so the least direct gap has nearly the same slope.", "A slope of under 1 eV in the volume is within the method's error, so even its sign is unsure.", "The remaining notes are on the crystal's structure and ground state.", "The crystal's relaxation moved far from the starting structure."]}, "run_times": {"this_property": ["r²SCAN+rVV10 relaxation in a fixed cell, 11 runs (14 atoms, 180 k-points): from 20 s (1 step) to 66 s (7 steps) on 16 vCPUs (AMD EPYC), summing to 8.5 min.", "r²SCAN+rVV10 single point with band energies, 3 runs (14 atoms, 48 k-points, bands at 78 k-points): 13 to 15 s each on 16 vCPUs (AMD EPYC), summing to 41 s.", "Together these used 2.4 vCPU-hours."]}}